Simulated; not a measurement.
{"formula": "C5H5Br2N3", "space_group": "Pbcn", "property": "electric field gradients and quadrupole couplings", "method": {"name": "r²SCAN+rVV10", "program": "dft", "known_error": "In our tests on 74 crystals, 83 quadrupole couplings of various elements lay typically 10% from the measured ones, and within 25% four times in five, though small ones can be far off."}, "notes": ["The gradients are for atoms at rest. Vzz is the tensor's principal value of largest size. A coupling is the size of eQVzz/h, for the isotope's tabulated quadrupole moment Q (Stone, IAEA, INDC(NDS)-0833, 2021). A site's number counts its element's sites in the structure's order.", "Our tests had no ²H, and no ¹⁴N in a molecule. Where water or a CH₃, NH₃ or NH₄ group turns, a measured coupling is an average, and can be far smaller.", "The remaining notes are on the crystal's structure and ground state.", "In a crystal of molecules, the gap in r²SCAN+rVV10 was typically 35 to 45% narrower than by G₀W₀ in our tests."], "values": {"sites": {"C1": {"Vzz_1e21_V_per_m2": 3.08, "asymmetry": 0.15}, "C2": {"Vzz_1e21_V_per_m2": 2.17, "asymmetry": 0.62}, "C3": {"Vzz_1e21_V_per_m2": 3.52, "asymmetry": 0.15}, "H1": {"Vzz_1e21_V_per_m2": 2.83, "asymmetry": 0.06, "isotope": "2H", "quadrupole_coupling_size_MHz": 0.196, "highest_NQR_line_MHz": 0.15}, "H2": {"Vzz_1e21_V_per_m2": 3.28, "asymmetry": 0.18, "isotope": "2H", "quadrupole_coupling_size_MHz": 0.227, "highest_NQR_line_MHz": 0.18}, "H3": {"Vzz_1e21_V_per_m2": 3.64, "asymmetry": 0.16, "isotope": "2H", "quadrupole_coupling_size_MHz": 0.251, "highest_NQR_line_MHz": 0.199}, "N1": {"Vzz_1e21_V_per_m2": -6.24, "asymmetry": 0.72, "isotope": "14N", "quadrupole_coupling_size_MHz": 3.09, "highest_NQR_line_MHz": 2.87}, "N2": {"Vzz_1e21_V_per_m2": -8.03, "asymmetry": 0.28, "isotope": "14N", "quadrupole_coupling_size_MHz": 3.97, "highest_NQR_line_MHz": 3.26}, "Br": {"Vzz_1e21_V_per_m2": 74.6, "asymmetry": 0.06, "Vzz_axis": "towards a neighbouring C", "isotope": "79Br", "quadrupole_coupling_size_MHz": 557, "highest_NQR_line_MHz": 279}}}, "structure": {"cell": {"a": 12.134, "b": 11.79, "c": 4.843}, "sites": [["C", "4c", 0, 0.1524, 0.25], ["C", "8d", 0.0662, 0.3306, 0.0746], ["C", "8d", 0.0706, 0.2118, 0.0787], ["H", "4c", 0, 0.0606, 0.25], ["H", "8d", 0.0969, 0.4734, 0.8601], ["H", "8d", 0.1696, 0.3571, 0.7497], ["N", "4c", 0, 0.3867, 0.25], ["N", "8d", 0.1295, 0.3961, 0.9059], ["Br", "8d", 0.1696, 0.1339, 0.8417]], "relaxed_in": "r²SCAN+rVV10", "starting_structure": "a measured one from the Crystallography Open Database"}, "ground_state": {"method": "r²SCAN+rVV10", "program": "dft", "energy_above_hull_meV_per_atom": 231, "magnetic_order": "none"}, "notes_on_the_results": {"notes": ["Among the atoms of Br, Vzz lies along 4 different directions.", "By Löwdin's projections, Br's p orbital along the axis of Vzz holds 1.19 electrons, and the two across it 1.94 each on average. These counts move charge from anions to cations, so they compare only between sites with like neighbours, and to about 0.03 electron. In our tests such counts followed large changes of a gradient, but not always those of about 10%."]}, "run_times": {"this_property": ["r²SCAN+rVV10 single point with electric field gradients (60 atoms, 72 k-points): 22 s on 16 vCPUs (Intel Xeon).", "r²SCAN+rVV10 single point (60 atoms, 72 k-points): 23 s on 16 vCPUs (AMD EPYC).", "Together these used 12 vCPU-minutes."]}}